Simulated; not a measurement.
{"formula": "Mn2ZrTe4", "space_group": "C2/m", "property": "magnetic moments under pressure", "method": {"name": "r²SCAN+rVV10, from cells of slightly less and more volume with the shape and atoms relaxed, at 0 K", "program": "dft", "known_error": "In our tests of r²SCAN on three strongly magnetic metals, the net moment's fall with pressure was within 12% of the measured one in two of them, but three times too small in YFe₂, and in 29 crystals whose d ln m/d ln V was 1 or more, another meta-GGA found no magnetic order in half, and typically differed by a factor of two in the rest."}, "notes": ["The values leave out spin–orbit coupling.", "The remaining notes are on the crystal's structure and ground state.", "r²SCAN+rVV10 can give a metal moments that are too large, or that the real one lacks, and can choose the wrong order."], "caution": "The crystal's structure or ground state is in some doubt; see the notes after the results.", "values": {"log_moment_slope_with_log_volume": 0.21, "hydrostatic_bulk_modulus_GPa": 46.1}, "structure": {"cell": {"a": 14.676, "b": 4.04, "c": 7.184, "beta": 117.53}, "sites": [["Mn", "4i", 0.2588, 0, 0.3019], ["Zr", "2a", 0, 0, 0], ["Te", "4i", 0.1142, 0, 0.4503], ["Te", "4i", 0.3641, 0, 0.0306]], "relaxed_in": "r²SCAN+rVV10", "starting_structure": "a calculated one from the Alexandria database"}, "ground_state": {"method": "r²SCAN+rVV10", "program": "dft", "energy_above_hull_meV_per_atom": 48, "magnetic_order": "antiferromagnetic"}, "notes_on_the_results": {"notes": ["With 2% less and more volume (steps of 0.02 in ln V), and the shape and atoms relaxed, in the same magnetic order, the pressure changes by +0.96 and −0.88 GPa, which is a bulk modulus of 46.1 GPa. Each 1% of volume changes a by 0.31%, b by 0.38% and c by 0.37%, and the angles too.", "The integral of the spin density's size, which is 1.35 μB per atom, changes by −0.45% when squeezed and by +0.41% when stretched, so d ln m/d ln V is 0.21.", "The remaining notes are on the crystal's structure and ground state.", "The ground state's bands, in r²SCAN+rVV10, touch or overlap only slightly, and that functional can close a real gap."]}, "run_times": {"this_property": ["r²SCAN+rVV10 relaxation in a fixed cell, 9 runs (7 atoms, 480 k-points, spin-polarised): from 66 s (3 steps) to 2.6 min (5 steps) on 16 vCPUs (Intel Xeon), summing to 14 min."]}}